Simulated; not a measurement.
{"formula": "ZrSn2Se4", "space_group": "Pbam", "property": "orbital make-up of the electronic states", "method": {"name": "r²SCAN+rVV10, with Löwdin's projections of the states", "program": "our DFT code", "known_error": "In our tests on 61 crystals, our DFT code and VASP agreed within 0.05 eV on a centre and 1 point on a share nine times in ten, but another choice of orbitals often changes a share by 10 to 60% of itself, and typically moves a centre by 0.1 eV, or by 0.3 for an early metal's d and 0.7 for a metal's p."}, "notes": ["Our DFT code projects the states on free atoms' orbitals, made orthogonal by Löwdin's method, and our own script averages over energy, so counts and shares are approximate.", "A shell's centre is the mean energy of the middle 80% of its filled states, over all its element's atoms, and its marks are the means around their 10% and 90% points. Its count includes its share of the bonds, so a formally empty shell has one too.", "Energies are from the valence-band top, and states are counted down to −17 eV. A shell may have gaps between its marks, so its centre is a mean and needn't be a level. Weight in a distant band can pull a mark far out, and the centre too.", "The shares of the highest filled and the lowest empty state are means over any states that are degenerate with them. Those within 0.3 eV can differ, since a flatter band nearby can outweigh that state.", "The rest of the states lies in shells that aren't named, such as most elements' outer s, or in no orbital, as between the atoms. Most metals' empty p shells aren't projected on, so their neighbours' counts and shares take in part of that weight.", "These states are calculated without spin–orbit coupling, which would split Se 4p and Sn 5p."], "caution": "The crystal's structure or ground state is in some doubt; see the notes after the results.", "values": {"filled_shells": {"Zr 4d": {"electrons_per_atom": 2.6, "centre_eV": null, "lower_mark_eV": null, "upper_mark_eV": -1.5}, "Sn 5s": {"electrons_per_atom": 1.8, "centre_eV": -5.91, "lower_mark_eV": -9.4, "upper_mark_eV": -1.1}, "Sn 5p": {"electrons_per_atom": 1.8, "centre_eV": null, "lower_mark_eV": null, "upper_mark_eV": -1.3}, "Se 4p": {"electrons_per_atom": 4.5, "centre_eV": -2.91, "lower_mark_eV": -5.3, "upper_mark_eV": -1.2}}, "shares_within_0.3_eV_of_the_valence_band_top_percent": {"Se 4p": 60, "Sn 5s": 18, "Sn 5p": 14, "Zr 4d": 5, "the rest": 3}, "shares_within_0.3_eV_of_the_conduction_band_bottom_percent": {"Zr 4d": 74, "Se 4p": 13, "Sn 5p": 5, "Sn 5s": 1, "the rest": 6}, "shares_of_the_highest_filled_state_percent": {"Se 4p": 66, "Sn 5s": 18, "Sn 5p": 11, "Zr 4d": 3, "the rest": 2}, "shares_of_the_lowest_empty_state_percent": {"Zr 4d": 77, "Se 4p": 11, "Sn 5p": 4, "the rest": 7}}, "structure": {"cell": {"a": 7.953, "b": 12.875, "c": 3.896}, "sites": [["Zr", "2a", 0, 0, 0], ["Sn", "4h", 0.1628, 0.3479, 0.5], ["Se", "4g", 0.1099, 0.8011, 0], ["Se", "4h", 0.2237, 0.0505, 0.5]], "relaxed_in": "r²SCAN+rVV10", "starting_structure": "a calculated one from the Alexandria database"}, "ground_state": {"method": "r²SCAN+rVV10", "program": "our DFT code", "energy_above_hull_meV_per_atom": 38, "magnetic_order": "none"}, "notes_on_the_results": {"notes": ["Part of Zr 4d lies far down, among the s bands, which pull its lower mark down to −9.7 eV, and can pull its centre too, which comes out at −3.38 eV, so neither is given as a value.", "Part of Sn 5p lies far down, among the s bands, which pull its lower mark down to −12.5 eV, and can pull its centre too, which comes out at −4.08 eV, so neither is given as a value.", "The remaining notes are on the crystal's structure and ground state.", "At its size, the gap in r²SCAN+rVV10 is typically 20 to 40% too narrow, by our tests, and can be under half the real one."]}, "run_times": {"this_property": ["Our DFT code, r²SCAN+rVV10 single point with density of states (14 atoms, 96 k-points, 490-point k-mesh for the density of states): 35 s on 16 vCPUs (AMD EPYC)."]}}